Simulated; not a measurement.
{"formula": "CaFeSn(PO4)3", "space_group": "R3c", "property": "phonon spectrum", "method": {"name": "harmonic phonons by finite displacements in r²SCAN+U", "program": "The DFT code for the forces and phonopy 4.13 for the interpolation, with our own scripts for the force constants and sums", "known_error": "In our tests of r²SCAN on magnetic insulators, mostly with a U, the highest optical frequency at Γ, without any longitudinal shift, was typically 1% from the measured one and at worst 35% (17 crystals), and the entropy, which lacks the spins' part, up to 22% too low (4)."}, "notes": ["The force constants are from frozen waves at 4 distinct wavevectors, on a superlattice that is at least 17 Å across.", "The LO–TO splitting is from Born charges and ε∞ found by perturbation theory with PBEsol+U, on the crystal as relaxed in PBEsol+U, with a U of 3.5 eV on Fe, so the longitudinal modes and the highest frequency are less sure than the rest.", "The optical frequencies at Γ are without the shift of the longitudinal modes.", "The sums over the modes are given whether or not the crystal survives to each temperature, and leave out anharmonicity, thermal expansion and the spins' part.", "An instability between the calculated wavevectors could be missed, as could a weak one to a uniform strain.", "The Debye temperature is that of a Debye spectrum with the same mean frequency, and can lie far from the usual one, which rests on the sound waves.", "The dispersion's lines are in the reciprocal axes of the conventional cell, and run from Γ up to the wave that doubles the primitive cell. A point with * is interpolated, which is least sure for the lowest branches, and can make a real mode imaginary. At ζ = 0 the longitudinal modes have their shift for that direction. Only the lowest and the highest modes are listed, and … stands for the rest.", "Wavevectors q are in the reciprocal axes of the conventional cell.", "The values leave out spin–orbit coupling.", "The remaining notes are on the crystal's structure and ground state.", "In our tests on oxides, the gap in r²SCAN with a U missed measured ones by 0.5 eV on average, and was about as often too wide as too narrow.", "r²SCAN+U can choose the wrong magnetic order, or give one to a crystal that really has none."], "values": {"has_imaginary_modes": false, "highest_frequency_cm-1": 1256, "optical_frequencies_at_gamma_cm-1": [46, 71, 71, 86, 86, 103, 114, 114, 119, 127, 127, 142, 142, 144, 160, 160, 167, 167, 169, 176, 195, 195, 196, 201, 201, 206, 214, 214, 217, 218, 225, 225, 233, 233, 233, 245, 245, 275, 280, 291, 304, 304, 305, 305, 322, 322, 334, 352, 352, 359, 371, 394, 394, 411, 411, 420, 423, 439, 439, 456, 456, 461, 471, 524, 524, 535, 535, 537, 539, 542, 542, 557, 560, 560, 565, 628, 643, 643, 656, 656, 678, 949, 949, 972, 972, 1027, 1027, 1028, 1032, 1032, 1044, 1055, 1055, 1061, 1063, 1063, 1086, 1086, 1093, 1098, 1098, 1098, 1166, 1195, 1221], "highest_longitudinal_frequency_at_gamma_cm-1": 1256, "frequencies_at_zone_boundary_cm-1": {"q = (0, 1/2, 1)": [48, 66, 72, 78, 81, 85, 95, 98, 102, 108, 114, 118, 120, 123, 123, 135, 138, 146, 148, 154, 156, 172, 184, 186, 190, 190, 196, 199, 212, 215, 218, 220, 226, 230, 233, 238, 241, 241, 253, 255, 272, 286, 292, 297, 301, 313, 318, 322, 330, 339, 342, 356, 362, 367, 397, 400, 401, 410, 424, 428, 441, 447, 456, 458, 462, 466, 519, 529, 530, 533, 538, 544, 544, 553, 554, 557, 560, 570, 642, 648, 651, 653, 655, 666, 951, 970, 975, 975, 1027, 1028, 1031, 1034, 1042, 1044, 1052, 1055, 1059, 1061, 1074, 1082, 1091, 1091, 1095, 1097, 1141, 1177, 1220, 1234], "q = (1/2, 0, 1/2)": [63, 63, 70, 70, 89, 89, 91, 91, 102, 102, 113, 113, 133, 133, 140, 140, 148, 148, 162, 162, 170, 170, 174, 174, 184, 184, 193, 193, 207, 207, 215, 215, 222, 222, 231, 231, 237, 237, 243, 243, 286, 286, 298, 298, 312, 312, 327, 327, 344, 344, 347, 347, 358, 358, 398, 398, 412, 412, 424, 424, 445, 445, 455, 455, 465, 465, 524, 524, 532, 532, 542, 542, 546, 546, 556, 556, 564, 564, 641, 641, 650, 650, 665, 665, 962, 962, 970, 970, 1027, 1027, 1035, 1035, 1042, 1042, 1053, 1053, 1059, 1059, 1082, 1082, 1091, 1091, 1097, 1097, 1169, 1169, 1218, 1218], "q = (0, 0, 3/2)": [66, 66, 66, 66, 75, 75, 92, 92, 92, 92, 123, 123, 131, 131, 131, 131, 160, 160, 160, 160, 161, 161, 185, 185, 201, 201, 208, 208, 208, 208, 218, 218, 218, 218, 236, 236, 236, 236, 239, 239, 267, 267, 300, 300, 300, 300, 303, 303, 342, 342, 342, 342, 400, 400, 400, 400, 408, 408, 426, 426, 447, 447, 447, 447, 468, 468, 532, 532, 532, 532, 539, 539, 552, 552, 552, 552, 562, 562, 648, 648, 648, 648, 668, 668, 961, 961, 961, 961, 1030, 1030, 1030, 1030, 1046, 1046, 1059, 1059, 1059, 1059, 1067, 1067, 1091, 1091, 1091, 1091, 1155, 1155, 1241, 1241]}, "dispersion_cm-1": {"(ζ, 0, 0)": {"ζ = 0": [0, 0, 0, 46, 71, 72, 86, 86, 103, 114, 116, 119, 127, 130, 142, 143, 144, "…", 1098, 1166, 1180, 1195, 1221], "ζ = 3/4*": [59, 64, 68, 75, 79, 79, 90, 94, 99, 109, 117, 121, 123, 129, 135, "…", 1096, 1142, 1172, 1225, 1239], "ζ = 3/2": [48, 66, 72, 78, 81, 85, 95, 98, 102, 108, 114, 118, 120, 123, 123, "…", 1097, 1141, 1177, 1220, 1234]}, "(ζ, ζ, 0)": {"ζ = 0": [0, 0, 0, 46, 71, 72, 86, 86, 103, 114, 116, 119, 127, 130, 142, 143, 144, "…", 1098, 1166, 1180, 1195, 1221], "ζ = 1/3*": [49, 59, 68, 73, 79, 82, 84, 89, 101, 111, 114, 121, 123, 127, 134, "…", 1098, 1156, 1177, 1215, 1227], "ζ = 1/2": [48, 66, 72, 78, 81, 85, 95, 98, 102, 108, 114, 118, 120, 123, 123, "…", 1097, 1141, 1177, 1220, 1234]}, "(0, 0, ζ)": {"ζ = 0": [0, 0, 0, 46, 71, 71, 86, 86, 103, 114, 114, 119, 127, 127, 142, 142, 145, 160, 160, 167, 167, 169, 176, 195, 195, "…", 1098, 1107, 1166, 1221, 1256], "ζ = 3/4*": [44, 44, 55, 67, 67, 82, 83, 83, 96, 114, 114, 121, 122, 122, 142, 148, 148, 152, 152, 165, 165, 174, 180, "…", 1095, 1095, 1123, 1172, 1225, 1254], "ζ = 3/2": [65, 65, 65, 65, 75, 75, 92, 92, 92, 92, 123, 123, 131, 131, 131, 131, 160, 160, 160, 160, 161, 161, 185, 185, 201, 201, 208, 208, 208, 208, 218, 218, 218, 218, 236, 236, 236, 236, 239, 239, 267, 267, 300, 300, 300, 300, "…", 1059, 1059, 1059, 1059, 1067, 1067, 1091, 1091, 1091, 1091, 1155, 1155, 1241, 1241]}}, "density_of_states": {"bin_width_cm-1": 100, "percent_of_modes": [8, 18, 15, 11, 10, 11, 6, 0, 0, 4, 15, 2, 2]}, "mean_frequency_cm-1": 483, "mean_frequency_by_element_cm-1": {"Ca": 191, "Fe": 254, "Sn": 217, "P": 653, "O": 506}, "debye_temperature_of_the_mean_frequency_K": 926, "widest_gap_cm-1": 271, "branch_groups": [{"branches": 66, "range_cm-1": [0, 472], "kinetic_energy_percent": {"O": 66}}, {"branches": 12, "range_cm-1": [519, 570], "kinetic_energy_percent": {"O": 61, "P": 36}}, {"branches": 6, "range_cm-1": [628, 678], "kinetic_energy_percent": {"O": 67, "P": 30}}, {"branches": 4, "range_cm-1": [949, 993], "kinetic_energy_percent": {"O": 67, "P": 33}}, {"branches": 6, "range_cm-1": [1026, 1046], "kinetic_energy_percent": {"O": 78, "P": 21}}, {"branches": 12, "range_cm-1": [1052, 1180], "kinetic_energy_percent": {"O": 72, "P": 28}}, {"branches": 2, "range_cm-1": [1195, 1256], "kinetic_energy_percent": {"O": 64, "P": 36}}], "zero_point_energy_meV_per_atom": 89.8, "vibrational_free_energy_meV_per_atom": {"50 K": 90, "100 K": 88, "200 K": 80, "298 K": 65, "600 K": -11, "1000 K": -164}, "vibrational_entropy_J_per_K_mol_atoms": {"50 K": 1.2, "100 K": 4.5, "200 K": 11.4, "298 K": 17.2, "600 K": 30.7, "1000 K": 42.2}, "isochoric_heat_capacity_J_per_K_mol_atoms": {"50 K": 2.7, "100 K": 7.0, "200 K": 12.9, "298 K": 16.5, "600 K": 21.6, "1000 K": 23.5}, "isochoric_specific_heat_at_298_K_J_per_g_K": 0.594, "mean_on_site_force_constant_N_per_m": {"Ca": 110, "Fe": 265, "Sn": 470, "P": 1016, "O": 357}, "rms_displacement_along_one_axis_at_298_K_Å": {"Ca": 0.104, "Fe": 0.072, "Sn": 0.065, "P": 0.067, "O": 0.11}, "rms_displacement_along_one_axis_at_0_K_Å": {"Ca": 0.053, "Fe": 0.04, "Sn": 0.031, "P": 0.039, "O": 0.062}, "rms_displacement_by_axis_at_298_K_Å": {"Ca": {"c": 0.068, "perpendicular to c": 0.118}, "Fe": {"c": 0.064, "perpendicular to c": 0.076}, "Sn": {"c": 0.058, "perpendicular to c": 0.068}, "P": {"c": 0.074, "perpendicular to c": 0.064}, "O": {"c": 0.106, "perpendicular to c": 0.112}}}, "structure": {"cell": {"a": 8.639, "c": 21.997}, "sites": [["Ca", "6a", 0, 0, -0.0001], ["Fe", "6a", 0, 0, 0.1445], ["Sn", "6a", 0, 0, 0.35], ["P", "18b", 0.0013, 0.2936, 0.246], ["O", "18b", 0.0072, 0.1973, 0.1894], ["O", "18b", 0.0172, 0.184, 0.9134], ["O", "18b", 0.1423, 0.4566, 0.9719], ["O", "18b", 0.1686, 0.4789, 0.2472]], "relaxed_in": "r²SCAN+U (U = 2.5 eV on Fe)", "starting_structure": "a calculated one from the Materials Project"}, "ground_state": {"method": "r²SCAN+U", "program": "dft", "energy_above_hull_meV_per_atom": 0, "magnetic_order": "antiferromagnetic"}, "notes_on_the_results": {"notes": ["The zone's boundary is listed only where a wave doubles the cell. The softest mode there has 56% of its kinetic energy on O, 20% on Sn and 16% on Ca. O moves furthest.", "The forces are those of its calculated antiferromagnetic order at 0 K."]}, "run_times": {"this_property": ["r²SCAN+U single point, 163 runs (spin-polarised): from 33 s (36 atoms, 4×4×4 k-mesh) to 2.7 min (72 atoms, 32 k-points) on 16 vCPUs (AMD EPYC), summing to 3.6 h.", "PBEsol+U single point (36 atoms, 3×3×3 k-mesh, spin-polarised): 34 s on 4 vCPUs (AMD EPYC).", "PBEsol+U single point (36 atoms, 108 k-points, spin-polarised): 32 s on 16 vCPUs (AMD EPYC).", "PBEsol+U relaxation (36 atoms, 3×3×3 k-mesh, spin-polarised, 5 steps): 18 s on 16 vCPUs (AMD EPYC).", "PBEsol+U single point with band energies, 2 runs (36 atoms, 108 k-points, spin-polarised): 25 s (bands at 13 k-points) and 63 s (bands at 44 k-points) on 16 vCPUs (AMD EPYC).", "PBEsol+U DFPT permittivity and Born charges with their ground state (36 atoms, 50 k-points, further k-points of its own for the field's response, spin-polarised): 72 s on 16 vCPUs (AMD EPYC).", "phonopy, phonon spectrum and thermal properties from given force constants (36 atoms): 32 s on 4 vCPUs (Intel Xeon).", "phonopy, phonon density of states from given force constants (36 atoms): 11 s on 4 vCPUs (Intel Xeon).", "phonopy, phonon dispersion from given force constants (36 atoms): 2 s on 4 vCPUs (Intel Xeon).", "Together these used 59 vCPU-hours."]}}